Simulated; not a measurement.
{"formula": "Ti4Cr2Ga3C3", "space_group": "C2/c", "property": "electric field gradients and quadrupole couplings", "method": {"name": "r²SCAN", "program": "dft", "known_error": "In our tests on 74 crystals, none a known magnet or with a U, 83 quadrupole couplings lay typically 10% from the measured ones, but small ones can be far off, and in four salts with nearly degenerate d orbitals Fe's Mössbauer splittings were mostly 1.6 to 3 times too large."}, "notes": ["The gradients are for atoms at rest. Vzz is the tensor's principal value of largest size. A coupling is the size of eQVzz/h, for the isotope's tabulated quadrupole moment Q (Stone, IAEA, INDC(NDS)-0833, 2021). A site's number counts its element's sites in the structure's order.", "The gradients are those of the magnetic state, whose order, uneven filling of the orbitals or slight distortion can give a site a gradient or an asymmetry that the structure's symmetry forbids. Where it makes a site's atoms differ, the largest is given. An NQR line leaves out the hyperfine field of that order, which would split it.", "The remaining notes are on the crystal's structure and ground state.", "r²SCAN puts the magnetic metals Cr, Fe and Co too low in energy beside many of their compounds, so one that has been made can seem unstable, most of all where that element is among its competing phases.", "r²SCAN can give a metal moments that are too large, or that the real one lacks, and can choose the wrong order."], "caution": "Some of these results are doubtful; see the notes after them.", "values": {"sites": {"Ti1": {"Vzz_1e21_V_per_m2": 1.29, "asymmetry": 0.41, "isotope": "49Ti", "quadrupole_coupling_size_MHz": 7.7, "highest_NQR_line_MHz": 1.62}, "Ti2": {"Vzz_1e21_V_per_m2": 1.29, "asymmetry": 0.39, "isotope": "49Ti", "quadrupole_coupling_size_MHz": 7.68, "highest_NQR_line_MHz": 1.62}, "Cr": {"Vzz_1e21_V_per_m2": 0.67, "asymmetry": 0.26, "isotope": "53Cr", "quadrupole_coupling_size_MHz": 2.42, "highest_NQR_line_MHz": 1.22}, "Ga1": {"Vzz_1e21_V_per_m2": -13.3, "asymmetry": 0.32, "Vzz_axis": "at 36° to its shortest bond (to Cr)", "isotope": "69Ga", "quadrupole_coupling_size_MHz": 55.0, "highest_NQR_line_MHz": 28.0}, "Ga2": {"Vzz_1e21_V_per_m2": -13.2, "asymmetry": 0.3, "Vzz_axis": "at 35° to its shortest bond (to Cr)", "isotope": "69Ga", "quadrupole_coupling_size_MHz": 54.5, "highest_NQR_line_MHz": 27.7}, "C1": {"Vzz_1e21_V_per_m2": 0.45, "asymmetry": 0.19}, "C2": {"Vzz_1e21_V_per_m2": 0.32, "asymmetry": 0.67}}}, "structure": {"cell": {"a": 9.009, "b": 5.205, "c": 13.335, "beta": 103.03}, "sites": [["Ti", "8f", 0.1136, 0.081, 0.0902], ["Ti", "8f", 0.2187, 0.0846, 0.4098], ["Cr", "8f", 0.058, 0.4152, 0.9194], ["Ga", "4e", 0, 0.8877, 0.25], ["Ga", "8f", 0.1523, 0.4311, 0.2493], ["C", "4c", 0.25, 0.25, 0], ["C", "8f", 0.0824, 0.2527, 0.5]], "relaxed_in": "r²SCAN", "starting_structure": "a calculated one from the Open Quantum Materials Database"}, "ground_state": {"method": "r²SCAN", "program": "dft", "energy_above_hull_meV_per_atom": 56, "magnetic_order": "antiferromagnetic"}, "notes_on_the_results": {"notes": ["By Löwdin's projections, Ga1's p orbital along the axis of Vzz holds 1.02 electrons, and the two across it 0.68 each on average; Ga2's p orbital along the axis of Vzz holds 1.02 electrons, and the two across it 0.67 each on average. These counts move charge from anions to cations, so they compare only between sites with like neighbours, and to about 0.03 electron. In our tests such counts followed large changes of a gradient, but not always those of about 10%.", "At Ti1, Ti2, Cr, C1 and C2, a coarser mesh of k-points may change the gradient by up to a quarter, or by 0.04 × 10²¹ V/m² where it is small."]}, "run_times": {"this_property": ["r²SCAN single point with electric field gradients, 2 runs (24 atoms, spin-polarised): 4.2 min (297 k-points) and 6.6 min (676 k-points) on 16 vCPUs (AMD EPYC).", "r²SCAN single point (24 atoms, 297 k-points, spin-polarised): 4.5 min on 16 vCPUs (AMD EPYC).", "Together these used 4.1 vCPU-hours."]}}